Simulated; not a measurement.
{"material": "amorphous Ti₅₃Ta₂₇La₂₀ oxide", "family": "optical oxide films and glasses", "design": {"base": "Ti", "second": "La", "second_percent": 20, "third": "Ta", "third_percent": 27, "fourth": null, "fourth_percent": 0}, "nominal_atomic_percent": {"La": 6.59, "O": 67.05, "Ta": 8.9, "Ti": 17.46}, "method": "One cell of this glass, which learned potentials quenched from the melt and DFT then relaxed. One cell's values scatter about the glass's. Springs kept the hot anions from pairing. So fast a quench leaves more disorder than a real glass has, and the composition may really crystallise or unmix. VASP then calculated the cells in r²SCAN+rVV10 at one k-point, without spin. A cell counts as relaxed if no force is over 0.15 eV/Å. A learned potential proposes how the ions follow a strain or a field, and directions in which it slides are pinned. That can leave one cell's modulus a fifth too high. The moduli are Voigt's averages, an upper bound. Neighbours are counted within 1.32 times the cation's usual distance to its three nearest anions, and their means are over the cations. The mean bond length averages each kind of bond's median. The formation energy is from the elements' crystals and molecules, whose runs had their own cutoff and k-meshes, with no correction. The electrons' responses are plain r²SCAN's. The spectrum is of independent electrons on a finer mesh, with the empty bands raised by HSE06's shift. Tauc's line is fitted where α is 30,000 to 200,000 per cm, and no gap is given where it ends well below the cells' lowest transitions. The index is at 633 nm, from ε∞ in a finite field, with that spectrum's dispersion.", "check_against_measurements": {"summary": "Against measurements on dense films and bulk glasses of oxides and oxynitrides, this method's mean error, and its root-mean-square error in a change, were: density 1% low and 5% (45 cases); Young's modulus 18% low and 21% (29 cases); index 1% high and 3% (34 cases); dielectric constant κ 3% low and 37% (76 cases); Tauc gap 13% low and 23% (31 cases, and 1 with no value). Over amorphous materials of all sorts, they were 1% high and 2% for 50 bond lengths, and 1% high and 13% for 53 coordination numbers. No formation energy or thermal conductivity was compared.", "properties": {"density": {"bar": "met", "least_change_taken_as_resolved": "12%"}, "Young's modulus": {"bar": "missed, with an error in a change of 21% (23% among films), against a bar of 11% and 64% for predicting no change", "least_change_taken_as_resolved": "26%"}, "refractive index": {"bar": "missed, with an error in a change of 4.1% among films, against a bar of 3.5% and 19% for predicting no change", "least_change_taken_as_resolved": "7%"}, "dielectric constant κ": {"bar": "missed, with an error in a change of 37% (45% among films), against a bar of 15% and 90% for predicting no change", "least_change_taken_as_resolved": "57%"}, "Tauc gap": {"bar": "missed, with an error in a change of 23%, against a bar of 9% and 39% for predicting no change", "least_change_taken_as_resolved": "26%"}, "mean bond length": {"bar": "missed, with an error in a change of 2.7% among films, against a bar of 2% and 22% for predicting no change", "least_change_taken_as_resolved": "4%"}, "mean coordination number": {"bar": "missed, with an error in a change of 13% (15% among films), against a bar of 10% and 69% for predicting no change", "least_change_taken_as_resolved": "17%"}}}, "atoms_in_the_cell": {"La": 7, "O": 69, "Ta": 9, "Ti": 18}, "density_g_per_cm3": 5.773, "youngs_modulus_gpa": 107.497, "mean_coordination": 6.147, "mean_bond_length_angstrom": 2.096, "formation_energy_ev_per_atom": -3.354, "static_dielectric_constant": 24.528, "refractive_index": 2.23, "tauc_gap_ev": 4.34, "bulk_modulus_gpa": 93.797, "shear_modulus_gpa": 41.061, "electronic_dielectric_constant": 4.74, "hse06_gap_between_levels_at_gamma_ev": 4.442, "failures": [], "structure_from_the_learned_potential": {"cubic_cell_side_angstrom": 10.962, "positions_angstrom": {"La": [[2.427, 10.397, 5.529], [5.253, 8.091, 2.201], [9.539, 10.801, 5.577], [2.3, 0.2, 9.969], [9.82, 5.168, 8.803], [10.145, 5.044, 4.08], [10.877, 1.001, 2.034]], "O": [[7.939, 3.889, 7.703], [4.505, 1.393, 9.164], [6.449, 8.216, 4.26], [7.213, 1.694, 9.258], [5.331, 4.154, 10.584], [5.571, 2.738, 7.159], [4.893, 9.743, 9.562], [9.891, 7.541, 2.938], [6.394, 5.74, 5.844], [2.972, 3.865, 9.606], [3.844, 9.933, 3.276], [4.165, 8.824, 6.104], [8.187, 3.905, 10.736], [2.448, 7.358, 7.587], [10.799, 7.327, 8.127], [4.85, 5.923, 3.26], [9.721, 1.288, 10.427], [2.473, 7.466, 2.571], [4.334, 2.097, 2.624], [1.301, 4.669, 7.656], [0.455, 8.075, 1.135], [2.319, 8.621, 10.152], [0.613, 7.065, 4.765], [0.456, 9.216, 6.589], [9.67, 10.078, 0.984], [6.191, 1.889, 0.527], [6.572, 3.953, 2.27], [2.86, 2.911, 6.264], [4.229, 4.732, 7.677], [7.897, 3.907, 4.557], [9.179, 3.879, 2.243], [9.351, 6.192, 0.538], [2.704, 9.87, 7.928], [6.752, 1.409, 3.934], [1.684, 6.031, 9.997], [9.697, 5.81, 6.311], [0.625, 0.965, 6.151], [6.008, 10.277, 1.372], [2.062, 1.868, 8.285], [3.54, 4.166, 1.372], [0.059, 3.969, 10.321], [4.231, 6.869, 9.161], [1.776, 10.654, 1.404], [8.986, 8.367, 5.463], [2.593, 4.356, 3.874], [5.18, 3.587, 4.663], [9.637, 1.677, 3.947], [7.571, 10.628, 10.572], [8.423, 10.05, 3.478], [7.99, 1.646, 6.254], [1.421, 5.422, 1.477], [7.772, 6.142, 3.219], [9.009, 0.038, 8.056], [7.807, 8.419, 1.72], [0.607, 9.762, 3.814], [6.468, 10.568, 6.056], [2.183, 1.313, 3.651], [6.597, 6.315, 0.686], [3.929, 6.72, 0.72], [4.056, 0.503, 0.517], [4.296, 1.066, 5.312], [0.292, 10.028, 9.325], [10.196, 2.75, 7.883], [9.149, 8.475, 10.062], [5.969, 8.261, 7.683], [0.344, 3.522, 5.231], [8.349, 1.331, 1.7], [1.592, 2.252, 0.8], [6.585, 5.774, 8.807]], "Ta": [[5.692, 0.254, 10.399], [1.693, 3.994, 0.141], [3.551, 2.767, 4.405], [3.748, 2.788, 8.135], [0.822, 2.724, 6.789], [6.247, 4.666, 7.355], [9.442, 10.382, 9.788], [2.076, 7.274, 0.426], [3.268, 0.397, 2.296]], "Ti": [[3.162, 5.513, 2.591], [5.219, 3.261, 1.289], [5.928, 8.838, 5.985], [5.449, 5.901, 10.339], [8.455, 2.026, 7.888], [7.815, 10.383, 1.701], [6.107, 1.353, 5.602], [9.502, 8.025, 0.841], [1.151, 8.702, 8.191], [0.726, 8.122, 3.195], [8.152, 2.495, 3.368], [2.627, 5.688, 8.339], [4.187, 8.463, 8.212], [8.078, 2.111, 10.893], [8.103, 5.079, 1.25], [10.437, 7.419, 6.239], [6.476, 5.075, 4.065], [8.258, 8.171, 3.704]]}}, "structure_relaxed_by_dft": {"cubic_cell_side_angstrom": 10.952, "positions_angstrom": {"La": [[2.427, 10.394, 5.523], [5.274, 8.072, 2.174], [9.542, 10.772, 5.584], [2.3, 0.202, 9.952], [9.779, 5.193, 8.827], [10.135, 5.033, 4.1], [10.881, 0.96, 2.047]], "O": [[7.933, 3.891, 7.698], [4.513, 1.389, 9.147], [6.442, 8.175, 4.253], [7.214, 1.686, 9.246], [5.327, 4.153, 10.561], [5.573, 2.74, 7.141], [4.886, 9.727, 9.559], [9.868, 7.544, 2.918], [6.39, 5.766, 5.828], [2.966, 3.851, 9.601], [3.866, 9.906, 3.267], [4.174, 8.816, 6.115], [8.174, 3.903, 10.736], [2.453, 7.35, 7.589], [10.794, 7.316, 8.135], [4.835, 5.914, 3.259], [9.716, 1.278, 10.419], [2.451, 7.453, 2.572], [4.331, 2.106, 2.627], [1.304, 4.654, 7.647], [0.445, 8.071, 1.133], [2.306, 8.608, 10.13], [0.595, 7.063, 4.762], [0.457, 9.2, 6.579], [9.652, 10.059, 0.989], [6.199, 1.896, 0.524], [6.557, 3.954, 2.264], [2.861, 2.915, 6.259], [4.229, 4.73, 7.673], [7.879, 3.899, 4.554], [9.175, 3.875, 2.247], [9.332, 6.19, 0.526], [2.702, 9.865, 7.918], [6.738, 1.404, 3.912], [1.689, 6.013, 9.997], [9.686, 5.799, 6.322], [0.626, 0.962, 6.15], [5.989, 10.293, 1.375], [2.059, 1.866, 8.271], [3.536, 4.174, 1.366], [0.052, 3.957, 10.305], [4.235, 6.869, 9.156], [1.797, 10.621, 1.397], [8.973, 8.336, 5.461], [2.597, 4.344, 3.867], [5.18, 3.603, 4.658], [9.634, 1.667, 3.946], [7.564, 10.619, 10.578], [8.406, 10.039, 3.485], [7.988, 1.651, 6.226], [1.405, 5.421, 1.479], [7.763, 6.126, 3.186], [8.993, 0.029, 8.033], [7.778, 8.422, 1.719], [0.585, 9.765, 3.81], [6.491, 10.533, 6.024], [2.197, 1.295, 3.658], [6.589, 6.312, 0.679], [3.924, 6.714, 0.726], [4.051, 0.554, 0.508], [4.302, 1.072, 5.319], [0.285, 10.018, 9.311], [10.178, 2.754, 7.878], [9.121, 8.463, 10.05], [5.992, 8.259, 7.684], [0.364, 3.52, 5.219], [8.343, 1.335, 1.703], [1.581, 2.25, 0.823], [6.585, 5.778, 8.785]], "Ta": [[5.683, 0.269, 10.391], [1.686, 3.988, 0.142], [3.548, 2.761, 4.404], [3.75, 2.787, 8.12], [0.82, 2.729, 6.798], [6.239, 4.668, 7.331], [9.418, 10.37, 9.765], [2.068, 7.271, 0.432], [3.288, 0.389, 2.294]], "Ti": [[3.147, 5.516, 2.591], [5.213, 3.26, 1.278], [5.935, 8.808, 5.976], [5.45, 5.9, 10.317], [8.435, 2.041, 7.867], [7.8, 10.386, 1.705], [6.123, 1.333, 5.586], [9.485, 8.027, 0.844], [1.152, 8.699, 8.19], [0.709, 8.118, 3.19], [8.155, 2.484, 3.371], [2.622, 5.683, 8.333], [4.206, 8.46, 8.204], [8.084, 2.115, 10.885], [8.095, 5.093, 1.274], [10.426, 7.409, 6.254], [6.456, 5.07, 4.065], [8.243, 8.171, 3.705]]}}, "run_times": ["melt and quench on the learned potential PET-MAD-S 1.6 (with VASP's single points, to correct its pressure), 6 runs (103 to 104 atoms): 8,333 to 12,894 s each on 4 vCPUs (AMD EPYC).", "r²SCAN+rVV10 relaxation in VASP, 6 runs (103 to 104 atoms): 512 to 4,664 s each on 16 vCPUs (AMD EPYC, Intel Xeon).", "r²SCAN response to a field in VASP, 4 runs (103 to 104 atoms): 2,698 to 6,943 s each on 16 vCPUs (AMD EPYC, Intel Xeon).", "r²SCAN+rVV10 force constants in VASP, 4 runs (103 to 104 atoms): 977 to 2,395 s each on 16 vCPUs (AMD EPYC, Intel Xeon).", "r²SCAN+rVV10 elastic constants in VASP, 6 runs (103 to 104 atoms): 1,675 to 3,635 s each on 16 vCPUs (AMD EPYC, Intel Xeon).", "HSE06 levels in VASP, 4 runs (103 to 104 atoms): 422 to 857 s each on 16 vCPUs (AMD EPYC, Intel Xeon).", "r²SCAN optical spectrum in VASP, 4 runs (103 to 104 atoms): 841 to 1,254 s each on 16 vCPUs (AMD EPYC, Intel Xeon)."]}